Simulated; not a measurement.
{"formula": "MnOCl", "space_group": "P2_1/m", "property": "refractive index and optical absorption", "method": {"name": "r²SCAN+U+rVV10 by independent particles, moved to HSE06's gap, without excitons, local fields, phonons or spin–orbit coupling", "program": "dft", "known_error": "We have no test on magnets, and in our tests on 54 other crystals with direct gaps over 1.2 eV, it missed the refractive index measured below the gap by 3% on average."}, "notes": ["The onsets share the error of HSE06's gap. In our tests on 44 magnetic insulators of 3d metals, HSE06 missed the measured gap, mostly an edge of absorption, by 0.7 eV on average, and was usually too wide.", "The remaining notes are on the crystal's structure and ground state.", "In our tests on oxides, the gap in r²SCAN with a U missed measured ones by 0.5 eV on average, and was about as often too wide as too narrow.", "r²SCAN+U+rVV10 can choose the wrong magnetic order, or give one to a crystal that really has none."], "caution": "Some of these results are doubtful; see the notes after them.", "values": {"refractive_index_at_long_wavelengths": 2.11, "electronic_permittivity": 4.44, "refractive_index_at_589_nm": 2.28, "refractive_index_at_589_nm_by_polarisation": {"at 33° from c": 1.94, "at 40° from a": 2.41, "along b": 2.44}, "birefringence_at_long_wavelengths": 0.4, "birefringence_at_589_nm": 0.5, "abbe_number": null, "onset_of_direct_absorption_at_1_per_μm_eV": 2.36, "onset_above_band_gap_eV": 0.18, "onset_of_direct_absorption_at_10_per_μm_eV": 2.92, "direct_absorption_at_589_nm_per_μm": 0, "efficiency_of_an_ideal_solar_cell_0.5_μm_thick_by_direct_absorption_percent": 14.1}, "structure": {"cell": {"a": 3.431, "b": 3.731, "c": 7.842, "beta": 97.02}, "sites": [["Mn", "2e", 0.2121, 0.25, 0.1187], ["O", "2e", 0.7736, 0.25, 0.9399], ["Cl", "2e", 0.7211, 0.25, 0.3317]], "relaxed_in": "r²SCAN+U+rVV10 (U = 1.7 eV on Mn)", "starting_structure": "a calculated one from the Alexandria database"}, "ground_state": {"method": "r²SCAN+U+rVV10", "program": "dft", "energy_above_hull_meV_per_atom": 61, "magnetic_order": "antiferromagnetic"}, "notes_on_the_results": {"notes": ["Every transition is moved up by 1.34 eV, which makes the least direct gap 2.28 eV, as in HSE06. The band gap in HSE06 is 2.17 eV, and without phonons nothing is absorbed between the two.", "The transition across r²SCAN+U+rVV10's least direct gap is forbidden or nearly so: its Kane energy 2|p|²/m is under 0.01 eV. The first transition at that point whose mean Kane energy is 1 eV or more lies 1.74 eV higher.", "Some polarisation reaches 1 per μm at 2.34 eV, and at 2.60 eV all of them do, a spread of 0.26 eV. The first polarisation lies along b and the last along c, 90° apart.", "Up to 9 eV, the mean ε₂, smoothed by 0.1 eV, has 5 peaks, of which the lowest in energy and the most prominent are 1.8 at 3.1 eV, 3.7 at 5.0 eV, 4.2 at 6.2 eV and 4.2 at 6.7 eV.", "The mean index rises by 0.1685 from 656 to 486 nm, for an Abbe number of 7.6, which doesn't count, since the crystal absorbs at or near those wavelengths.", "Sunlight (AM1.5G) offers 11.1 mA/cm² above the band gap of 2.17 eV, of which a film 500 nm thick on a mirror, with no reflection at its front, absorbs 8.2 by direct transitions. With only the radiative loss of a perfect absorber with that gap, a film's efficiency would be 14.1%. That is as uncertain as the absorption near the edge.", "The shift exceeds the gap that it corrects, so the strength of the absorption near the edge is uncertain. Where that absorption is strong, the index is uncertain too, even at long wavelengths. In a magnet one shift for all transitions is crude, and those within an ion's own shell, which colour many such crystals, are missing. Local fields would lower the index and the absorption most for light polarised perpendicular to its layers. In our tests on four layered semiconductors, that index less the one within the layers was 0.2 to 0.6 too high, so a large birefringence may be half the real one, and a small one many times too small or of the wrong sign.", "The remaining notes are on the crystal's structure and ground state.", "An estimate puts this formula's other structure higher. It rests on a stored DFT result in the DFT code's r²SCAN+U, shifted by a fit to the scale of the DFT code's r²SCAN+U+rVV10. Only the shift depends on a structure that a learned potential relaxed."]}, "run_times": {"this_property": ["HSE06 single point with band energies (12 atoms, 48 k-points, bands at 6 k-points, spin-polarised): 23 s on 16 vCPUs (AMD EPYC).", "r²SCAN+U+rVV10 single point with independent-particle optics (12 atoms, 200 k-points, 100-point k-mesh for the optics, 117 bands, k·p interpolation between the k-points, spin-polarised): 71 s on 16 vCPUs (Intel Xeon).", "r²SCAN+U+rVV10 single point with independent-particle optics (12 atoms, 200 k-points, 1 k-point for the optics, 37 empty bands, spin-polarised): 15 s on 16 vCPUs (AMD EPYC).", "Together these used 29 vCPU-minutes."]}}